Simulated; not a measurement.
{"formula": "La6As2TeS3", "space_group": "C2/m", "property": "electric field gradients and quadrupole couplings", "method": {"name": "r²SCAN+rVV10", "program": "dft", "known_error": "In our tests on 74 crystals, 83 quadrupole couplings of various elements lay typically 10% from the measured ones, and within 25% four times in five, though small ones can be far off."}, "notes": ["The gradients are for atoms at rest. Vzz is the tensor's principal value of largest size. A coupling is the size of eQVzz/h, for the isotope's tabulated quadrupole moment Q (Stone, IAEA, INDC(NDS)-0833, 2021). A site's number counts its element's sites in the structure's order.", "Spin–orbit coupling is left out, which can move the gradients at and beside Te. In our tests it moved some heavy elements' by next to nothing, and Bi's in Bi₂Se₃ by over half."], "caution": "Some of these results are doubtful; see the notes after them.", "structure": {"cell": {"a": 18.666, "b": 4.292, "c": 8.593, "beta": 102.82}, "sites": [["La", "4i", 0.1664, 0, 0.5843], ["La", "4i", 0.1747, 0, 0.0873], ["La", "4i", 0.4999, 0, 0.2725], ["As", "4i", 0.3333, 0, 0.6674], ["Te", "2a", 0, 0, 0], ["S", "2c", 0, 0, 0.5], ["S", "4i", 0.3354, 0, 0.1667]], "relaxed_in": "r²SCAN+rVV10", "starting_structure": "a calculated one from the Alexandria database"}, "values": {"sites": {"La1": {"Vzz_1e21_V_per_m2": 0.94, "asymmetry": 0.26, "isotope": "139La", "quadrupole_coupling_size_MHz": 4.67, "highest_NQR_line_MHz": 0.994}, "La2": {"Vzz_1e21_V_per_m2": 1.51, "asymmetry": 0.42, "isotope": "139La", "quadrupole_coupling_size_MHz": 7.51, "highest_NQR_line_MHz": 1.58}, "La3": {"Vzz_1e21_V_per_m2": -1.57, "asymmetry": 0.66, "isotope": "139La", "quadrupole_coupling_size_MHz": 7.84, "highest_NQR_line_MHz": 1.6}, "As": {"Vzz_1e21_V_per_m2": -0.75, "asymmetry": 0.77, "Vzz_axis": "along b", "isotope": "75As", "quadrupole_coupling_size_MHz": 5.63, "highest_NQR_line_MHz": 3.08}, "Te": {"Vzz_1e21_V_per_m2": 1.74, "asymmetry": 0.81}, "S1": {"Vzz_1e21_V_per_m2": 1.13, "asymmetry": 0.17, "isotope": "33S", "quadrupole_coupling_size_MHz": 1.9, "highest_NQR_line_MHz": 0.956}, "S2": {"Vzz_1e21_V_per_m2": -0.92, "asymmetry": 0.54, "isotope": "33S", "quadrupole_coupling_size_MHz": 1.55, "highest_NQR_line_MHz": 0.811}}}, "ground_state": {"method": "r²SCAN+rVV10", "program": "dft", "energy_above_hull_meV_per_atom": 29, "magnetic_order": "none"}, "notes_on_the_results": {"notes": ["At As, a coarser mesh of k-points changes the gradient by 7%.", "By Löwdin's projections, As's p orbital along the axis of Vzz holds 1.31 electrons, and the two across it 1.31 each on average. These counts move charge from anions to cations, so they compare only between sites with like neighbours, and to about 0.03 electron. In our tests an imbalance of under 0.2 electron followed the gradient poorly.", "At La1, La2, La3, Te, S1 and S2, a coarser mesh of k-points may change the gradient by up to a quarter, or by 0.04 × 10²¹ V/m² where it is small.", "Where the asymmetry is near 1, Vzz's sign and axis say little."]}, "run_times": {"this_property": ["r²SCAN+rVV10 single point with electric field gradients, 2 runs (12 atoms): 18 s (288 k-points) and 33 s (648 k-points) on 16 vCPUs (AMD EPYC).", "r²SCAN+rVV10 single point (12 atoms, 288 k-points): 25 s on 16 vCPUs (AMD EPYC).", "Together these used 20 vCPU-minutes."]}}